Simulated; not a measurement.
{"formula": "Sc2HfRu3", "space_group": "P-3m1", "property": "Mössbauer parameters", "of": {"nucleus": "99Ru"}, "method": {"name": "r²SCAN", "program": "dft", "known_error": "In our tests its isomer shifts missed 11 measured ones by 0.06 mm/s on average, of a range of 1.9."}, "notes": ["The parameters are for atoms at rest. Velocities are for the γ ray of 89.4 keV. The coupling is eQVzz, for the excited level's tabulated quadrupole moment Q of +231 mb (Stone, IAEA, INDC(NDS)-0833, 2021). A site's number counts its element's sites in the structure's order.", "The isomer shift is against Ru metal, from the density at the nucleus by a straight line that is fitted to the measured shifts of 11 sites. Four of those are complex ions, which we calculated in salts of our own choice. We haven't compared this nucleus's calculated couplings with measured ones.", "Spin–orbit coupling is left out, which can move the gradients at and beside Hf. In our tests it moved some heavy elements' by next to nothing, and Bi's in Bi₂Se₃ by over half."], "structure": {"cell": {"a": 4.531, "c": 11.085}, "sites": [["Sc", "1a", 0, 0, 0], ["Sc", "1b", 0, 0, 0.5], ["Sc", "2d", "1/3", "2/3", 0.1639], ["Hf", "2d", "1/3", "2/3", 0.6679], ["Ru", "2c", 0, 0, 0.2523], ["Ru", "2d", "1/3", "2/3", 0.4169], ["Ru", "2d", "1/3", "2/3", 0.9143]], "relaxed_in": "r²SCAN", "starting_structure": "a calculated one from the Alexandria database"}, "values": {"sites": {"Ru1": {"isomer_shift_mm_per_s": -0.1, "quadrupole_coupling_mm_per_s": 0.0, "Vzz_1e21_V_per_m2": -0.01, "asymmetry": 0, "Vzz_axis": "along c (towards a neighbouring Sc)"}, "Ru2": {"isomer_shift_mm_per_s": -0.1, "quadrupole_coupling_mm_per_s": -0.01}, "Ru3": {"isomer_shift_mm_per_s": -0.11, "quadrupole_coupling_mm_per_s": 0.05, "Vzz_1e21_V_per_m2": 0.64, "asymmetry": 0, "Vzz_axis": "along c (along its bonds to Hf and Sc)"}}, "mean_isomer_shift_mm_per_s": -0.11}, "ground_state": {"method": "r²SCAN", "program": "dft", "energy_above_hull_meV_per_atom": 1, "magnetic_order": "none"}, "notes_on_the_results": {"notes": ["At Ru2, a coarser mesh of k-points changes the quadrupole coupling by 0.01 mm/s.", "So its gradient, in 10²¹ V/m², isn't given as a value: Vzz = −0.137 along c (along its bonds to Hf and Sc) and η = 0.", "At Ru3, a coarser mesh of k-points changes the quadrupole coupling by 0.01 mm/s.", "By Löwdin's projections, Ru1's d orbitals hold 7.55 electrons, and dxy + dx²−y² − (dxz + dyz)/2 − dz² is −0.03, with z along the axis of Vzz; Ru2's d orbitals hold 7.52 electrons, and dxy + dx²−y² − (dxz + dyz)/2 − dz² is 0.00, with z along the axis of Vzz; Ru3's d orbitals hold 7.60 electrons, and dxy + dx²−y² − (dxz + dyz)/2 − dz² is +0.04, with z along the axis of Vzz. These counts move charge from anions to cations, so they compare only between sites with like neighbours, and to about 0.03 electron. A positive imbalance makes Vzz more positive, but uneven p orbitals, which aren't counted, often outweigh it."]}, "run_times": {"this_property": ["r²SCAN single point with electric field gradients (12 atoms, 1,125 k-points): 18 s on 16 vCPUs (AMD EPYC).", "r²SCAN single point with electric field gradients (12 atoms, 605 k-points): 33 s on 4 vCPUs (AMD EPYC).", "r²SCAN single point (12 atoms, 605 k-points): 41 s on 4 vCPUs (AMD EPYC).", "Together these used 9.7 vCPU-minutes."]}}